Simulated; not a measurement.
{"material": "amorphous SiO₂/largely crystalline HfO₂ with an oxide layer of 50% Lu and 50% Y", "family": "dipole layers between amorphous silica and largely crystalline hafnia", "design": {"dopant": "Lu", "codopant": "Y", "share": 50}, "added_cations_1e14_per_cm2": {"Lu": 3.63, "Y": 3.63}, "method": "Learned potentials made this structure. NEP89 quenched the two films, and PET-MAD relaxed them, and then, with every mass set to 25 u, melted the middle of the stack at 5000 K, held it at 3200 K for 4.5 ps, cooled it to 1400 K in 9 ps and then to 100 K, and relaxed it. r²SCAN at 500 eV (PAW, Γ point, dipole correction) then relaxed it for up to 12 steps, towards 0.12 eV/Å. Atoms tagged 0 stayed where the potentials put them, and those tagged 2 moved as one body. The undoped stacks' and crystalline oxides' values were calculated beforehand in the DFT code, with the same PAW files. A threshold shift is the vacuum step of a blank, which is the same stack with a layer of HfO₂, less this stack's.", "check_against_measurements": "This method missed its check: for six elements, differences between mean shifts were 0.32 V off, where 0.25 was allowed and predicting no change gives 0.44. That supports a large change's direction, and not its size. The other quantities are unchecked. No measured shift was compared for Lu. Measured with Y alone, in other stacks: −0.14 V for 0.1 nm of its oxide, and −0.22 V for 0.7 nm (Zheng et al., IEEE Transactions on Electron Devices, 2022).", "limits": "There is no silicon channel, gate metal or fixed charge, and the layer was put at the interface by hand. The potentials have no explicit long-range electrostatics. PET-MAD's energies favour large dipoles more than r²SCAN's do, so it probably exaggerates differences between layers. The slab's free faces can set its gap. The melt's height is fixed by an assumed volume for each oxide, which the added thickness mostly repeats.", "note": "This is one small glass. Its step scatters from glass to glass by 0.6 to 1.2 V, depending on the layer, so only the mean of many is a prediction. A state's shares are as the DFT code divides it among the atoms, and another division would give other shares.", "zero_of_the_shifts": "The blank only adds HfO₂ to HfO₂, which should shift nothing, yet its vacuum step lies 0.26 ± 0.05 V from that of the stack with no layer, for an unknown cause. So the zero of these shifts is unsure by about that much, and those from the blank were mostly more negative than the measured ones.", "threshold_shift_of_all_cells_V": {"mean": -0.373, "standard_error": 0.077, "cells": 128, "mean_from_the_stack_with_no_layer": -0.108}, "r2SCAN": {"vacuum_step_hafnia_less_silica_eV": -1.737, "slab_gap_eV": 4.469, "highest_filled_state_shares": {"O": 0.95, "Si": 0.03, "Hf": 0.0, "Y": 0.01, "Lu": 0.01}, "lowest_empty_state_shares": {"O": 0.5, "Si": 0.1, "Hf": 0.35, "Y": 0.04, "Lu": 0.02}, "threshold_shift_V": -0.158, "largest_force_left_eV_per_angstrom": 0.336, "dopants": {"Lu": {"effective_coordination_number": 6.13, "oxygen_bond_angstrom": 2.233, "share_of_its_oxygens_on_Si": 0.39, "share_of_its_oxygens_on_Hf": 0.74}, "Y": {"effective_coordination_number": 5.63, "oxygen_bond_angstrom": 2.28, "share_of_its_oxygens_on_Si": 0.47, "share_of_its_oxygens_on_Hf": 0.58}}, "Si_O_Si_bridges": 42, "oxygens_on_one_Si": 13, "O_O_bonds": 0}, "structure_from_the_learned_potentials": {"cell_angstrom": [10.5, 10.5, 29.0], "elements": "O O O O Si Si O Si Si Si Si O O Si O O O O Si O O O Si O O O Si Si O Si Si Si Si O O O O Si O O O Si O Si O O O O Si O O O O O O Si Si O Si O O O O O Si O O O O Si O O Hf O O O O O O O O O O O O O O Hf O Hf O Hf O O Hf O O O O O Hf Hf O Hf O O O O O Hf O Hf Hf Hf O Hf O Hf O Hf O O O O O O Hf Hf Hf O Hf O O O Hf Hf Hf O O O O Hf Hf O Y Lu O O O O O O Y O Y Lu O O Y Lu O Lu O O", "tags": "11100110101111110100100100100100010101110111101110000011010011101010010111211112112221122211221212112121222222211222121212121112221211212112111211111111111111111111", "positions_angstrom": [[1.456, 3.484, 10.725], [5.754, 4.091, 17.716], [1.15, 6.246, 10.816], [1.158, 9.436, 7.283], [10.282, 9.322, 8.089], [6.203, 5.682, 13.51], [3.023, 5.184, 15.219], [3.871, 9.848, 6.597], [2.385, 2.855, 11.925], [7.702, 5.45, 6.549], [4.445, 0.024, 9.275], [5.949, 8.298, 11.276], [3.595, 6.319, 11.444], [8.806, 5.06, 14.932], [5.581, 2.139, 15.551], [8.553, 0.695, 10.563], [6.388, 6.367, 6.35], [3.913, 10.036, 13.379], [8.786, 3.986, 8.942], [4.925, 8.612, 6.427], [10.194, 4.678, 9.28], [4.45, 1.598, 8.919], [5.206, 7.167, 7.11], [9.195, 9.172, 12.1], [5.641, 7.363, 8.675], [8.546, 9.056, 5.509], [1.562, 5.793, 14.748], [4.771, 2.083, 7.405], [7.656, 3.997, 5.814], [1.162, 4.862, 9.901], [1.164, 9.407, 5.671], [3.706, 4.853, 8.005], [9.131, 0.048, 5.912], [4.644, 4.836, 9.428], [3.899, 6.18, 7.07], [8.084, 3.338, 10.229], [9.299, 10.493, 7.542], [8.005, 2.074, 11.261], [7.987, 8.612, 9.776], [1.304, 6.79, 16.011], [9.624, 7.906, 7.629], [8.993, 9.636, 10.54], [1.781, 6.632, 13.376], [9.181, 9.907, 13.549], [5.923, 9.913, 9.116], [0.422, 7.996, 5.263], [3.98, 10.2, 10.748], [5.851, 5.263, 11.96], [4.488, 4.985, 11.068], [3.931, 3.467, 7.174], [6.352, 2.299, 7.273], [4.395, 0.877, 6.362], [0.125, 0.099, 5.206], [2.744, 9.601, 5.412], [2.331, 1.172, 11.95], [3.019, 10.161, 12.022], [9.46, 7.758, 5.993], [5.557, 7.082, 14.076], [7.792, 2.586, 6.62], [8.871, 6.288, 5.773], [8.892, 2.49, 12.579], [6.532, 1.867, 11.88], [0.0, 5.068, 14.608], [8.246, 1.367, 5.63], [6.355, 8.455, 9.728], [8.867, 2.793, 7.831], [1.752, 3.308, 13.322], [2.251, 5.004, 8.704], [7.91, 5.144, 8.154], [2.182, 7.023, 11.836], [3.472, 9.816, 8.185], [10.384, 9.474, 9.695], [0.827, 10.351, 15.473], [3.096, 5.888, 20.105], [1.386, 9.404, 23.792], [0.545, 7.532, 18.28], [0.354, 5.811, 20.024], [5.493, 9.338, 19.555], [8.288, 2.371, 20.155], [6.628, 5.905, 23.794], [3.049, 9.361, 20.106], [3.136, 2.433, 16.159], [1.7, 7.653, 21.975], [9.443, 9.408, 23.742], [9.44, 5.913, 23.749], [0.357, 9.556, 19.78], [3.101, 2.466, 20.028], [5.481, 0.656, 23.363], [4.23, 4.163, 21.782], [8.072, 5.909, 22.272], [8.333, 9.361, 20.159], [4.528, 7.581, 19.621], [4.23, 0.656, 21.777], [6.956, 4.158, 21.979], [1.732, 5.876, 18.524], [6.955, 0.657, 21.978], [3.115, 7.624, 18.095], [4.186, 5.916, 23.74], [0.118, 9.744, 17.177], [2.848, 0.557, 18.147], [5.484, 4.157, 23.366], [4.291, 0.694, 19.648], [6.954, 7.657, 21.981], [4.449, 3.842, 16.033], [1.703, 0.656, 21.974], [9.482, 0.657, 21.788], [9.442, 2.407, 23.743], [6.629, 9.407, 23.794], [1.701, 4.16, 21.969], [2.818, 9.405, 22.258], [4.187, 9.408, 23.732], [9.487, 0.593, 19.676], [1.815, 9.281, 18.387], [0.238, 0.655, 23.369], [9.482, 4.16, 21.789], [5.48, 7.656, 23.367], [8.169, 0.75, 18.109], [0.238, 4.156, 23.37], [5.62, 2.468, 19.9], [0.236, 7.654, 23.373], [5.501, 9.362, 15.905], [1.384, 5.902, 23.793], [8.313, 5.996, 20.021], [1.385, 2.409, 23.786], [8.231, 4.078, 18.27], [5.507, 0.893, 17.959], [7.003, 2.405, 18.467], [2.821, 5.907, 22.261], [8.07, 9.407, 22.271], [4.188, 2.408, 23.731], [9.766, 4.06, 19.61], [6.629, 2.407, 23.79], [0.535, 4.37, 17.96], [8.351, 7.717, 18.077], [8.072, 2.407, 22.269], [9.617, 7.706, 19.756], [2.82, 2.408, 22.256], [5.689, 7.263, 17.661], [0.212, 2.194, 19.355], [9.483, 7.654, 21.788], [3.206, 4.39, 17.97], [4.424, 4.142, 19.628], [7.176, 5.886, 18.274], [4.23, 7.656, 21.779], [4.147, 7.698, 15.98], [10.438, 2.677, 14.08], [0.652, 1.719, 15.984], [7.866, 5.659, 13.707], [8.483, 5.963, 16.236], [3.835, 3.596, 11.674], [8.578, 3.475, 15.079], [5.674, 5.834, 19.747], [5.905, 9.139, 13.205], [5.711, 4.447, 14.463], [6.943, 2.426, 13.905], [1.74, 2.562, 17.797], [2.201, 8.692, 11.846], [10.394, 0.508, 13.706], [6.794, 9.435, 17.835], [9.868, 7.63, 16.452], [9.757, 8.922, 14.756], [4.244, 0.605, 16.19], [2.597, 9.511, 16.024], [7.68, 10.431, 13.874]]}, "structure_after_r2SCAN": {"cell_angstrom": [10.5, 10.5, 29.0], "elements": "O O O O Si Si O Si Si Si Si O O Si O O O O Si O O O Si O O O Si Si O Si Si Si Si O O O O Si O O O Si O Si O O O O Si O O O O O O Si Si O Si O O O O O Si O O O O Si O O Hf O O O O O O O O O O O O O O Hf O Hf O Hf O O Hf O O O O O Hf Hf O Hf O O O O O Hf O Hf Hf Hf O Hf O Hf O Hf O O O O O O Hf Hf Hf O Hf O O O Hf Hf Hf O O O O Hf Hf O Y Lu O O O O O O Y O Y Lu O O Y Lu O Lu O O", "tags": "11100110101111110100100100100100010101110111101110000011010011101010010111211112112221122211221212112121222222211222121212121112221211212112111211111111111111111111", "positions_angstrom": [[1.423, 3.534, 10.833], [5.654, 3.573, 17.407], [1.162, 6.276, 10.791], [1.158, 9.436, 7.283], [10.282, 9.322, 8.089], [6.234, 5.185, 13.326], [3.288, 4.868, 14.932], [3.871, 9.848, 6.597], [2.405, 2.917, 11.982], [7.702, 5.45, 6.549], [4.378, 0.042, 9.304], [5.889, 8.192, 11.249], [3.621, 6.257, 11.402], [8.779, 4.479, 14.639], [5.705, 1.623, 15.525], [8.502, 0.557, 10.395], [6.388, 6.367, 6.35], [4.032, 10.065, 13.384], [8.786, 3.986, 8.942], [4.925, 8.612, 6.427], [10.2, 4.662, 9.288], [4.45, 1.598, 8.919], [5.206, 7.167, 7.11], [9.032, 8.849, 11.89], [5.641, 7.363, 8.675], [8.546, 9.056, 5.509], [1.655, 5.045, 14.364], [4.771, 2.083, 7.405], [7.656, 3.997, 5.814], [1.158, 4.882, 9.903], [1.164, 9.407, 5.671], [3.706, 4.853, 8.005], [9.131, 0.048, 5.912], [4.663, 4.795, 9.364], [3.899, 6.18, 7.07], [8.105, 3.284, 10.209], [9.299, 10.493, 7.542], [7.999, 1.934, 11.118], [7.913, 8.527, 9.608], [1.253, 5.796, 15.823], [9.624, 7.906, 7.629], [8.916, 9.503, 10.405], [1.839, 6.347, 13.345], [9.097, 9.482, 13.357], [5.846, 9.921, 9.252], [0.422, 7.996, 5.263], [3.709, 10.31, 10.721], [5.908, 5.072, 11.74], [4.501, 4.929, 10.977], [3.931, 3.467, 7.174], [6.352, 2.299, 7.273], [4.395, 0.877, 6.362], [0.125, 0.099, 5.206], [2.744, 9.601, 5.412], [2.259, 1.251, 12.237], [3.007, 10.172, 12.129], [9.46, 7.758, 5.993], [5.63, 6.565, 13.946], [7.792, 2.586, 6.62], [8.871, 6.288, 5.773], [8.958, 2.161, 12.417], [6.532, 1.724, 11.735], [-0.133, 4.639, 14.215], [8.246, 1.367, 5.63], [6.299, 8.427, 9.723], [8.867, 2.793, 7.831], [1.816, 3.503, 13.424], [2.251, 5.004, 8.704], [7.91, 5.144, 8.154], [2.211, 6.944, 11.863], [3.472, 9.816, 8.185], [10.379, 9.397, 9.691], [0.73, 9.764, 15.195], [2.894, 5.241, 19.671], [1.163, 8.748, 23.35], [0.445, 6.922, 17.876], [0.127, 5.16, 19.521], [5.302, 8.68, 19.21], [8.098, 1.682, 19.697], [6.406, 5.25, 23.353], [2.856, 8.751, 19.714], [3.111, 1.905, 15.708], [1.478, 6.997, 21.534], [9.221, 8.753, 23.301], [9.217, 5.257, 23.308], [0.174, 8.878, 19.431], [2.917, 1.82, 19.571], [5.258, -0.0, 22.922], [4.008, 3.507, 21.34], [7.85, 5.253, 21.831], [8.115, 8.724, 19.696], [4.37, 6.909, 19.227], [4.008, 0.0, 21.335], [6.733, 3.502, 21.538], [1.564, 5.207, 18.029], [6.732, 0.001, 21.537], [2.981, 7.017, 17.706], [3.964, 5.26, 23.298], [-0.012, 9.172, 16.868], [2.747, -0.119, 17.686], [5.262, 3.501, 22.925], [4.151, 0.037, 19.23], [6.732, 7.002, 21.54], [4.43, 3.319, 15.745], [1.481, -0.0, 21.533], [9.26, 0.001, 21.347], [9.22, 1.751, 23.302], [6.406, 8.752, 23.353], [1.478, 3.504, 21.528], [2.596, 8.749, 21.817], [3.965, 8.752, 23.29], [9.308, -0.068, 19.219], [1.665, 8.639, 18.06], [0.015, -0.001, 22.928], [9.259, 3.504, 21.348], [5.257, 7.001, 22.926], [8.031, 0.121, 17.625], [0.016, 3.5, 22.929], [5.45, 1.834, 19.439], [0.013, 6.998, 22.932], [5.406, 8.754, 15.552], [1.162, 5.246, 23.352], [8.097, 5.392, 19.624], [1.162, 1.753, 23.344], [8.1, 3.426, 17.864], [5.378, 0.175, 17.604], [6.826, 1.748, 17.967], [2.598, 5.251, 21.82], [7.848, 8.752, 21.829], [3.965, 1.752, 23.289], [9.621, 3.351, 19.172], [6.406, 1.751, 23.349], [0.426, 3.627, 17.574], [8.278, 7.097, 17.64], [7.85, 1.751, 21.828], [9.473, 7.054, 19.328], [2.597, 1.753, 21.815], [5.565, 6.636, 17.327], [0.077, 1.497, 18.963], [9.26, 6.998, 21.347], [3.111, 3.761, 17.551], [4.289, 3.526, 19.24], [7.051, 5.251, 17.895], [4.007, 7.0, 21.337], [3.989, 7.013, 15.658], [10.481, 2.224, 13.89], [0.652, 1.148, 15.684], [7.872, 5.071, 13.416], [8.362, 5.348, 15.934], [3.841, 3.555, 11.634], [8.642, 2.889, 14.906], [5.503, 5.2, 19.41], [5.88, 8.707, 13.273], [5.736, 3.875, 14.17], [6.984, 1.877, 13.796], [1.722, 1.912, 17.493], [2.26, 8.624, 12.047], [10.326, 0.048, 13.469], [6.676, 8.775, 17.531], [9.832, 6.934, 16.05], [9.653, 8.39, 14.459], [4.165, 0.026, 15.751], [2.465, 8.851, 15.569], [7.632, 10.047, 13.765]]}, "run_times": ["melt and quench of 2 cells with the learned potential PET-MAD, 64 runs (164 atoms): 2,047 to 5,212 s each on 4 vCPUs (AMD EPYC, Intel Xeon).", "r²SCAN relaxation, 128 runs (164 atoms): 135 to 1,045 s each on 16 vCPUs (AMD EPYC, Intel Xeon).", "HSE06 single point, 4 runs (164 atoms): 810 to 1,024 s each on 16 vCPUs (Intel Xeon)."]}